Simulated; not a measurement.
{"material": "amorphous SiO₂/largely crystalline HfO₂ with an oxide layer of 75% Li and 25% Ba", "family": "dipole layers between amorphous silica and largely crystalline hafnia", "design": {"dopant": "Li", "codopant": "Ba", "share": 25}, "added_cations_1e14_per_cm2": {"Ba": 1.81, "Li": 5.44}, "method": "Learned potentials made this structure. NEP89 quenched the two films, and PET-MAD relaxed them, and then, with every mass set to 25 u, melted the middle of the stack at 5000 K, held it at 3200 K for 4.5 ps, cooled it to 1400 K in 9 ps and then to 100 K, and relaxed it. r²SCAN at 500 eV (PAW, Γ point, dipole correction) then relaxed it for up to 12 steps, towards 0.12 eV/Å. Atoms tagged 0 stayed where the potentials put them, and those tagged 2 moved as one body. The undoped stacks' and crystalline oxides' values were calculated beforehand in the DFT code, with the same PAW files. A threshold shift is the vacuum step of a blank, which is the same stack with a layer of HfO₂, less this stack's.", "check_against_measurements": "This method missed its check: for six elements, differences between mean shifts were 0.32 V off, where 0.25 was allowed and predicting no change gives 0.44. That supports a large change's direction, and not its size. The other quantities are unchecked. No measured shift was compared for Ba. No measured shift was compared for Li.", "limits": "There is no silicon channel, gate metal or fixed charge, and the layer was put at the interface by hand. The potentials have no explicit long-range electrostatics. PET-MAD's energies favour large dipoles more than r²SCAN's do, so it probably exaggerates differences between layers. The slab's free faces can set its gap. The melt's height is fixed by an assumed volume for each oxide, which the added thickness mostly repeats.", "note": "This is one small glass. Its step scatters from glass to glass by 0.6 to 1.2 V, depending on the layer, so only the mean of many is a prediction. A state's shares are as the DFT code divides it among the atoms, and another division would give other shares.", "zero_of_the_shifts": "The blank only adds HfO₂ to HfO₂, which should shift nothing, yet its vacuum step lies 0.26 ± 0.05 V from that of the stack with no layer, for an unknown cause. So the zero of these shifts is unsure by about that much, and those from the blank were mostly more negative than the measured ones.", "threshold_shift_of_all_cells_V": {"mean": -1.077, "standard_error": 0.077, "cells": 126, "mean_from_the_stack_with_no_layer": -0.805}, "r2SCAN": {"vacuum_step_hafnia_less_silica_eV": -0.919, "slab_gap_eV": 3.521, "highest_filled_state_shares": {"Si": 0.04, "O": 0.93, "Hf": 0.0, "Li": 0.03, "Ba": 0.0}, "lowest_empty_state_shares": {"Si": 0.0, "O": 0.46, "Hf": 0.54, "Li": 0.0, "Ba": 0.0}, "threshold_shift_V": -0.859, "largest_force_left_eV_per_angstrom": 0.104, "dopants": {"Ba": {"effective_coordination_number": 5.68, "oxygen_bond_angstrom": 2.721, "share_of_its_oxygens_on_Si": 0.31, "share_of_its_oxygens_on_Hf": 0.92}, "Li": {"effective_coordination_number": 2.34, "oxygen_bond_angstrom": 1.863, "share_of_its_oxygens_on_Si": 1.0, "share_of_its_oxygens_on_Hf": 0.09}}, "Si_O_Si_bridges": 38, "oxygens_on_one_Si": 19, "O_O_bonds": 0}, "structure_from_the_learned_potentials": {"cell_angstrom": [10.5, 10.5, 28.0], "elements": "Si O O Si O O O O O O O O O O Si O O O O Si O Si O Si O O O Si O O Si O Si Si O O O O O Si O O Si Si Si Si Si O O O O O O Si Si O O O Si Si Si Si O O O O O O Si Si O O O O O Hf O O Hf Hf O O O Hf Hf O Hf O Hf O O Hf O O O O O O O O O O Hf Hf O Hf O Hf Hf Hf O O Hf O O O O O O O O Hf O O O O O O Hf O O Hf O Hf Hf O Hf O Hf Hf Hf O O O O Li Ba Ba Li Li O Li O Li O Li O", "tags": "0110000011001011011111110101001001100110111010111110011011000011000001101222211212122212221112222212212111211111211122111211212112221111222121221111111111111", "positions_angstrom": [[5.218, 5.362, 7.988], [2.537, 8.072, 12.098], [0.764, 5.332, 9.598], [4.324, 3.213, 6.099], [1.137, 1.319, 5.914], [6.629, 0.207, 6.117], [0.399, 10.289, 8.069], [4.559, 6.758, 7.429], [7.039, 5.896, 11.531], [2.708, 1.868, 12.209], [2.836, 3.386, 5.457], [2.194, 7.564, 6.645], [0.969, 8.338, 10.0], [7.838, 1.337, 8.234], [2.28, 2.163, 9.101], [8.816, 6.009, 13.651], [4.456, 1.588, 6.228], [9.103, 9.422, 9.708], [7.556, 8.198, 12.805], [9.161, 1.597, 13.333], [5.384, 5.409, 9.575], [3.876, 10.283, 9.13], [2.698, 0.714, 8.561], [6.293, 2.29, 13.261], [0.028, 6.51, 5.496], [1.063, 7.052, 14.834], [10.154, 7.907, 7.65], [1.18, 8.771, 11.589], [5.563, 3.87, 5.223], [4.366, 4.037, 7.521], [1.203, 1.478, 11.692], [4.326, 9.26, 6.276], [7.028, 4.199, 5.924], [9.982, 4.706, 9.006], [0.002, 8.126, 12.516], [3.38, 8.829, 8.641], [7.637, 2.713, 6.133], [4.097, 0.166, 10.686], [5.44, 2.114, 11.851], [1.472, 2.885, 6.193], [4.62, 6.743, 11.674], [1.007, 9.663, 14.231], [2.109, 10.157, 15.288], [0.607, 7.782, 6.326], [3.941, 7.605, 12.86], [0.201, 0.11, 6.447], [0.19, 8.244, 14.168], [6.248, 7.942, 9.846], [0.056, 2.196, 12.577], [8.894, 0.144, 12.829], [5.521, 3.488, 14.018], [1.792, 2.91, 7.785], [9.182, 0.542, 6.136], [5.873, 6.632, 10.605], [7.505, 6.627, 12.894], [9.522, 5.233, 7.546], [6.195, 0.93, 14.135], [1.044, 2.03, 10.156], [10.381, 8.952, 8.882], [7.81, 1.194, 6.632], [5.103, 0.162, 6.669], [3.623, 8.076, 7.215], [9.045, 3.649, 9.623], [6.475, 6.353, 14.263], [5.194, 0.178, 8.277], [0.514, 9.245, 5.612], [6.644, 5.122, 7.22], [0.252, 3.848, 5.72], [9.777, 5.136, 5.959], [4.017, 1.73, 11.231], [3.592, 2.673, 9.947], [8.309, 4.967, 5.237], [0.999, 3.309, 16.331], [5.337, 8.429, 20.953], [5.338, 5.71, 20.768], [1.841, 6.964, 22.35], [1.84, 5.711, 20.768], [5.446, 10.098, 16.759], [8.886, 4.894, 18.37], [5.335, 1.709, 22.342], [7.034, 9.658, 19.115], [3.586, 0.416, 22.706], [1.878, 8.279, 17.736], [7.086, 9.547, 21.239], [0.088, 4.302, 21.256], [1.835, 3.184, 20.96], [4.839, 10.181, 14.867], [7.084, 2.856, 22.776], [8.834, 1.709, 22.344], [8.837, 3.187, 20.963], [4.366, 7.093, 17.414], [5.393, 8.694, 18.187], [9.326, 8.373, 15.0], [7.086, 8.111, 22.772], [1.831, 0.46, 20.755], [8.841, 5.715, 20.774], [8.834, 0.462, 20.755], [1.839, 8.431, 20.952], [9.034, 0.195, 17.412], [0.085, 2.856, 22.777], [5.336, 0.458, 20.754], [3.687, 9.657, 19.07], [3.587, 4.299, 21.248], [1.836, 10.348, 18.562], [0.241, 4.504, 19.136], [5.396, 5.526, 18.484], [3.589, 8.112, 22.771], [0.982, 7.08, 18.996], [5.001, 5.073, 15.013], [1.9, 3.855, 17.999], [8.986, 5.41, 16.453], [3.673, 4.35, 18.996], [5.338, 6.963, 22.351], [1.558, 5.866, 17.561], [6.483, 7.098, 18.846], [1.398, 1.846, 18.407], [7.084, 0.414, 22.711], [3.59, 5.667, 22.723], [1.294, 0.177, 16.582], [8.987, 2.976, 17.74], [9.534, 1.866, 14.9], [3.588, 9.547, 21.235], [7.436, 8.236, 16.79], [0.167, 9.34, 19.168], [7.088, 5.668, 22.728], [3.143, 8.931, 15.599], [8.838, 8.434, 20.96], [3.174, 0.76, 14.774], [8.667, 8.947, 18.222], [5.338, 3.183, 20.957], [0.095, 5.668, 22.732], [1.834, 1.709, 22.343], [7.051, 4.353, 19.109], [10.228, 1.752, 16.781], [8.085, 6.83, 15.518], [9.595, 7.042, 18.462], [0.089, 9.549, 21.236], [0.082, 0.414, 22.712], [8.84, 6.966, 22.357], [2.661, 6.946, 16.182], [7.087, 4.301, 21.254], [4.74, 8.898, 13.365], [3.585, 2.857, 22.772], [0.092, 8.112, 22.77], [3.286, 4.92, 16.042], [8.041, 9.539, 13.965], [6.856, 1.67, 18.362], [0.302, 4.512, 14.268], [7.5, 2.896, 9.132], [8.678, 9.173, 11.667], [7.875, 2.594, 12.977], [9.307, 0.9, 9.26], [3.718, 6.611, 14.162], [7.233, 9.301, 9.236], [1.13, 10.375, 11.58], [1.933, 6.625, 9.893], [6.06, 4.967, 16.665]]}, "structure_after_r2SCAN": {"cell_angstrom": [10.5, 10.5, 28.0], "elements": "Si O O Si O O O O O O O O O O Si O O O O Si O Si O Si O O O Si O O Si O Si Si O O O O O Si O O Si Si Si Si Si O O O O O O Si Si O O O Si Si Si Si O O O O O O Si Si O O O O O Hf O O Hf Hf O O O Hf Hf O Hf O Hf O O Hf O O O O O O O O O O Hf Hf O Hf O Hf Hf Hf O O Hf O O O O O O O O Hf O O O O O O Hf O O Hf O Hf Hf O Hf O Hf Hf Hf O O O O Li Ba Ba Li Li O Li O Li O Li O", "tags": "0110000011001011011111110101001001100110111010111110011011000011000001101222211212122212221112222212212111211111211122111211212112221111222121221111111111111", "positions_angstrom": [[5.218, 5.362, 7.988], [2.469, 8.216, 12.129], [0.73, 5.399, 9.621], [4.324, 3.213, 6.099], [1.137, 1.319, 5.914], [6.629, 0.207, 6.117], [0.399, 10.289, 8.069], [4.559, 6.758, 7.429], [6.946, 5.926, 11.442], [2.609, 1.88, 12.182], [2.836, 3.386, 5.457], [2.194, 7.564, 6.645], [0.95, 8.36, 10.008], [7.838, 1.337, 8.234], [2.254, 2.156, 9.096], [8.625, 6.101, 13.62], [4.456, 1.588, 6.228], [9.083, 9.426, 9.67], [7.47, 8.288, 12.495], [9.048, 1.639, 13.278], [5.288, 5.403, 9.576], [3.88, 10.284, 9.136], [2.696, 0.71, 8.568], [6.184, 2.369, 13.3], [0.028, 6.51, 5.496], [0.847, 7.103, 14.817], [10.154, 7.907, 7.65], [1.087, 8.819, 11.599], [5.563, 3.87, 5.223], [4.366, 4.037, 7.521], [1.103, 1.517, 11.659], [4.326, 9.26, 6.276], [7.028, 4.199, 5.924], [9.954, 4.755, 9.032], [-0.109, 8.155, 12.482], [3.38, 8.829, 8.641], [7.637, 2.713, 6.133], [4.085, 0.194, 10.692], [5.322, 2.201, 11.904], [1.472, 2.885, 6.193], [4.541, 6.894, 11.599], [0.749, 9.71, 14.247], [1.892, 10.22, 15.245], [0.607, 7.782, 6.326], [3.874, 7.713, 12.825], [0.201, 0.11, 6.447], [-0.058, 8.28, 14.151], [6.162, 7.926, 9.673], [-0.064, 2.238, 12.51], [8.768, 0.193, 12.773], [5.487, 3.589, 14.094], [1.792, 2.91, 7.785], [9.182, 0.542, 6.136], [5.79, 6.676, 10.531], [7.403, 6.745, 12.759], [9.522, 5.233, 7.546], [6.034, 1.018, 14.183], [0.986, 2.042, 10.113], [10.381, 8.952, 8.882], [7.81, 1.194, 6.632], [5.103, 0.162, 6.669], [3.623, 8.076, 7.215], [9.025, 3.697, 9.658], [6.276, 6.551, 14.039], [5.194, 0.178, 8.277], [0.514, 9.245, 5.612], [6.644, 5.122, 7.22], [0.252, 3.848, 5.72], [9.777, 5.136, 5.959], [3.943, 1.754, 11.239], [3.544, 2.691, 9.949], [8.309, 4.967, 5.237], [0.809, 3.418, 16.359], [4.984, 8.528, 20.877], [4.985, 5.809, 20.693], [1.487, 7.064, 22.274], [1.486, 5.81, 20.693], [5.147, 10.248, 16.794], [8.541, 4.968, 18.235], [4.982, 1.808, 22.266], [6.757, 9.752, 19.054], [3.232, 0.515, 22.631], [1.514, 8.353, 17.651], [6.733, 9.646, 21.163], [-0.266, 4.401, 21.18], [1.481, 3.283, 20.884], [4.637, 10.288, 14.882], [6.731, 2.955, 22.7], [8.481, 1.808, 22.268], [8.484, 3.286, 20.887], [4.001, 7.284, 17.515], [5.058, 8.846, 18.227], [9.041, 8.387, 14.926], [6.733, 8.21, 22.696], [1.477, 0.56, 20.679], [8.488, 5.814, 20.699], [8.481, 0.561, 20.68], [1.486, 8.53, 20.876], [8.792, 0.275, 17.336], [-0.268, 2.955, 22.702], [4.982, 0.557, 20.678], [3.321, 9.763, 19.022], [3.234, 4.398, 21.173], [1.474, 10.398, 18.505], [-0.138, 4.622, 19.079], [5.085, 5.688, 18.359], [3.235, 8.212, 22.695], [0.636, 7.135, 18.901], [4.894, 5.268, 14.892], [1.546, 3.889, 18.109], [8.832, 5.435, 16.335], [3.366, 4.414, 18.957], [4.985, 7.062, 22.275], [1.345, 5.905, 17.54], [6.154, 7.218, 18.839], [0.92, 1.9, 18.421], [6.731, 0.514, 22.635], [3.237, 5.767, 22.648], [1.12, 0.315, 16.533], [8.664, 3.058, 17.632], [9.429, 1.94, 14.832], [3.235, 9.646, 21.159], [7.146, 8.32, 16.702], [-0.18, 9.385, 19.104], [6.735, 5.767, 22.653], [2.927, 8.998, 15.566], [8.485, 8.533, 20.885], [2.956, 0.816, 14.7], [8.358, 9.023, 18.111], [4.984, 3.282, 20.881], [-0.258, 5.767, 22.656], [1.481, 1.808, 22.267], [6.685, 4.451, 18.976], [9.979, 1.845, 16.754], [7.76, 6.816, 15.502], [9.261, 7.101, 18.335], [-0.264, 9.648, 21.161], [-0.271, 0.513, 22.636], [8.487, 7.065, 22.281], [2.429, 7.018, 16.164], [6.734, 4.4, 21.178], [4.684, 8.968, 13.414], [3.232, 2.956, 22.696], [-0.261, 8.211, 22.695], [3.345, 5.123, 16.104], [7.793, 9.556, 13.792], [6.589, 1.738, 18.361], [0.036, 4.564, 14.223], [7.511, 2.886, 9.168], [8.684, 9.26, 11.567], [7.758, 2.64, 12.963], [9.304, 0.868, 9.237], [3.554, 6.678, 14.071], [7.218, 9.279, 9.19], [0.989, 10.418, 11.567], [1.941, 6.674, 9.876], [6.068, 5.575, 16.488]]}, "run_times": ["melt and quench of 2 cells with the learned potential PET-MAD, 64 runs (157 atoms): 1,957 to 4,808 s each on 4 vCPUs (AMD EPYC, Intel Xeon).", "r²SCAN relaxation, 126 runs (157 atoms): 85 to 944 s each on 16 vCPUs (AMD EPYC, Intel Xeon).", "HSE06 single point, 4 runs (157 atoms): 383 to 562 s each on 16 vCPUs (AMD EPYC)."]}